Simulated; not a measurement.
{"formula": "Pt3SnBi5", "space_group": "P2/m", "property": "orbital make-up of the electronic states", "method": {"name": "r²SCAN+rVV10, with Löwdin's projections of the states", "program": "our DFT code", "known_error": "In our tests on 61 crystals, our DFT code and VASP agreed within 0.05 eV on a centre and 1 point on a share nine times in ten, but another choice of orbitals often changes a share by 10 to 60% of itself, and typically moves a centre by 0.1 eV, or by 0.3 for an early metal's d and 0.7 for a metal's p."}, "notes": ["Our DFT code projects the states on free atoms' orbitals, made orthogonal by Löwdin's method, and our own script averages over energy, so counts and shares are approximate.", "A shell's centre is the mean energy of the middle 80% of its filled states, over all its element's atoms, and its marks are the means around their 10% and 90% points. Its count includes its share of the bonds, so a formally empty shell has one too.", "Energies are from the Fermi level, and states are counted down to −12 eV, or −17 for Sn 5s, Sn 5p, Bi 6s and Bi 6p. A shell may have gaps between its marks, so its centre is a mean and needn't be a level. Weight in a distant band can pull a mark far out, and the centre too.", "Densities of states are of both spins, and are converged to about 5%, except beside narrow peaks and in dips. Those at the Fermi level are averaged over about 0.1 eV, so beside a steep edge they take in its tail.", "The rest of the states lies in shells that aren't named, such as most elements' outer s, or in no orbital, as between the atoms. Most metals' empty p shells aren't projected on, so their neighbours' counts and shares take in part of that weight.", "These states are calculated without spin–orbit coupling, which would split Bi 6p, Pt 5d and Sn 5p."], "values": {"filled_shells": {"Pt 5d": {"electrons_per_atom": 9.0, "centre_eV": -3.73, "lower_mark_eV": -5.1, "upper_mark_eV": -2.3}, "Sn 5s": {"electrons_per_atom": 1.6, "centre_eV": -7.26, "lower_mark_eV": -8.9, "upper_mark_eV": -2.5}, "Sn 5p": {"electrons_per_atom": 2.5, "centre_eV": -3.06, "lower_mark_eV": -7.4, "upper_mark_eV": -0.7}, "Bi 6s": {"electrons_per_atom": 1.8, "centre_eV": -11.15, "lower_mark_eV": -12.6, "upper_mark_eV": -5.9}, "Bi 6p": {"electrons_per_atom": 3.1, "centre_eV": -3.19, "lower_mark_eV": -6.4, "upper_mark_eV": -0.7}}, "states_at_the_fermi_level_per_eV_per_atom": 0.32, "mean_states_per_eV_per_atom_in_ranges_from_the_fermi_level": {"−1.5 to 0 eV": 0.48, "−0.3 to 0 eV": 0.3, "0 to 0.3 eV": 0.35, "0 to 1.5 eV": 0.39}, "shares_at_the_fermi_level_percent": {"Bi 6p": 60, "Pt 5d": 16, "Sn 5p": 9, "Bi 6s": 6, "Sn 5s": 2, "the rest": 6}, "states_at_the_fermi_level_per_eV_per_atom_of_its_element": {"Pt 5d": 0.16, "Sn 5s": 0.045, "Sn 5p": 0.27, "Bi 6s": 0.036, "Bi 6p": 0.35}}, "structure": {"cell": {"a": 6.794, "b": 4.082, "c": 16.766, "beta": 90.36}, "sites": [["Pt", "1a", 0, 0, 0], ["Pt", "1h", 0.5, 0.5, 0.5], ["Pt", "2m", 0.0055, 0, 0.6668], ["Pt", "2n", 0.4932, 0.5, 0.829], ["Sn", "2m", 0.3563, 0, 0.7386], ["Bi", "2m", 0.3653, 0, 0.0723], ["Bi", "2m", 0.3703, 0, 0.4007], ["Bi", "2n", 0.1339, 0.5, 0.903], ["Bi", "2n", 0.1398, 0.5, 0.5712], ["Bi", "2n", 0.1415, 0.5, 0.24]], "relaxed_in": "r²SCAN+rVV10", "starting_structure": "a calculated one from the Alexandria database"}, "ground_state": {"method": "r²SCAN+rVV10", "program": "our DFT code", "energy_above_hull_meV_per_atom": 16, "magnetic_order": "none"}, "notes_on_the_results": {"notes": ["Within 1.5 eV of the Fermi level the density of states, per eV and atom and averaged over about 0.1 eV, is highest (0.72) at the lower end of that range. Within 1.5 eV of the Fermi level it is lowest (0.29) at −0.10 eV."]}, "run_times": {"this_property": ["Our DFT code, r²SCAN+rVV10 single point with density of states (18 atoms, 162 k-points, 640-point k-mesh for the density of states): 2.2 min on 16 vCPUs (Intel Xeon)."]}}